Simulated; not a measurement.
{"formula": "C2H6P2S6", "space_group": "P2_1/c", "property": "refractive index and optical absorption", "method": {"name": "r²SCAN+rVV10 by independent particles, moved to HSE06's gap, without excitons, local fields, phonons or spin–orbit coupling", "program": "dft", "known_error": "In our tests on three crystals of molecules or rare-gas atoms the refractive index was 6 to 9% too high, partly because their relaxed cells are denser than the measured ones."}, "notes": ["Local fields, which are strong in a molecule or a molecular ion, would lower the index most along its bonds, and can halve the birefringence.", "The onsets rest on HSE06's gap, which is too narrow in such crystals, and leave out excitons, which lower a real edge and so take back much of that error, or reverse it. In our two tests, that gap lay 0.3 and 0.4 eV above the measured edge of absorption.", "Coordinates of k are in the reciprocal axes of the conventional cell.", "The remaining notes are on the crystal's structure and ground state.", "In a crystal of molecules, the gap in r²SCAN+rVV10 was typically 35 to 45% narrower than by G₀W₀ in our tests."], "structure": {"cell": {"a": 8.619, "b": 8.121, "c": 7.65, "beta": 110.29}, "sites": [["C", "4e", 0.2036, 0.2299, 0.3821], ["H", "4e", 0.1111, 0.1574, 0.4156], ["H", "4e", 0.3216, 0.2215, 0.4969], ["H", "4e", 0.2161, 0.1852, 0.2535], ["P", "4e", 0.3389, 0.5826, 0.4368], ["S", "4e", 0.1278, 0.0601, 0.8544], ["S", "4e", 0.2668, 0.6901, 0.9096], ["S", "4e", 0.4997, -0.0003, 0.2027]], "relaxed_in": "r²SCAN+rVV10", "starting_structure": "a calculated one from the Materials Project"}, "values": {"refractive_index_at_long_wavelengths": 2.15, "electronic_permittivity": 4.6, "refractive_index_at_589_nm": 2.25, "refractive_index_at_589_nm_by_polarisation": {"at 5° from c": 2.11, "nearly perpendicular to the bc plane": 2.28, "along b": 2.36}, "birefringence_at_long_wavelengths": 0.224, "birefringence_at_589_nm": 0.25, "abbe_number": 13, "onset_of_direct_absorption_at_1_per_μm_eV": 3.22, "onset_above_band_gap_eV": 0.23, "onset_of_direct_absorption_at_10_per_μm_eV": 3.4, "direct_absorption_at_589_nm_per_μm": 0, "efficiency_of_an_ideal_solar_cell_0.5_μm_thick_by_direct_absorption_percent": 2.6}, "ground_state": {"method": "r²SCAN+rVV10", "program": "dft", "energy_above_hull_meV_per_atom": 13, "magnetic_order": "none"}, "notes_on_the_results": {"notes": ["Every transition is moved up by 0.69 eV, which makes the least direct gap 3.01 eV, as in HSE06. The band gap in HSE06 is 2.99 eV, and without phonons nothing is absorbed between the two.", "The transition across r²SCAN+rVV10's least direct gap, at the zone-boundary point k = (0.5, 0, 0), is forbidden or nearly so: its Kane energy 2|p|²/m is under 0.01 eV. The first transition at that point whose mean Kane energy is 1 eV or more lies 1.39 eV higher.", "Some polarisation reaches 1 per μm at 3.19 eV, and at 3.34 eV all of them do, a spread of 0.15 eV. The first polarisation lies at 6° from c and the last along b, 90° apart.", "Up to 10 eV, the mean ε₂, smoothed by 0.1 eV, has 6 peaks, of which the lowest in energy and the most prominent are 3.0 at 3.8 eV, 5.6 at 6.2 eV, 5.1 at 7.3 eV and 6.6 at 9.5 eV.", "Sunlight (AM1.5G) offers 1.9 mA/cm² above the band gap of 2.99 eV, of which a film 500 nm thick on a mirror, with no reflection at its front, absorbs 1.1. With only the radiative loss of a perfect absorber with that gap, a film's efficiency would be 2.6%."]}, "run_times": {"this_property": ["HSE06 single point with band energies (32 atoms, 3×3×3 k-mesh, bands at 10 k-points): 22 s on 32 vCPUs (AMD EPYC).", "r²SCAN+rVV10 single point with independent-particle optics (32 atoms, 36 k-points, 164 bands, k·p interpolation between the k-points): 27 s on 16 vCPUs (AMD EPYC).", "r²SCAN+rVV10 single point with independent-particle optics (32 atoms, 36 k-points, 1 k-point for the optics, 47 empty bands): 14 s on 16 vCPUs (AMD EPYC).", "Together these used 23 vCPU-minutes."]}}